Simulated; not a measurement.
{"formula": "Cs2RbOsO4", "space_group": "C2", "property": "Mössbauer parameters", "of": {"nucleus": "189Os"}, "method": {"name": "r²SCAN", "program": "dft", "known_error": "These runs use the DFT code's usual PAW data, as the ground state did."}, "notes": ["The parameters are for atoms at rest. Velocities are for the γ ray of 36.2 keV. The coupling is eQVzz, for the ground level's tabulated quadrupole moment Q of +860 mb (Stone, IAEA, INDC(NDS)-0833, 2021).", "The hyperfine field rests on the calculated magnetic order, leaves out its orbital and dipolar parts, which can be as large, and isn't given as a value. It has hardly been tested at this nucleus, and may be several times off.", "The isomer shift is against a source of ¹⁸⁹Ir, from the density at the nucleus by a straight line that is fitted to the measured shifts of 5 sites. So few sites, none of them in an alloy, make the known error itself unsure, and three of them are complex ions, which we calculated in salts of our own choice. We haven't compared this nucleus's calculated couplings with measured ones.", "Spin–orbit coupling is left out, which can move the gradients at and beside Os. In our tests it moved some heavy elements' by next to nothing, and Bi's in Bi₂Se₃ by over half.", "The gradients are those of the magnetic state, whose order, uneven filling of the orbitals or slight distortion can give a site a gradient or an asymmetry that the structure's symmetry forbids.", "The gradient at Os depends on how its open d shell is filled, which spin–orbit coupling, left out here, can change. In our tests on four salts of Fe with nearly degenerate d orbitals, the splittings were mostly 1.6 to 3 times too large.", "Where the asymmetry is near 1, the signs and Vzz's axis say little.", "The remaining notes are on the crystal's structure and ground state.", "The magnetic orders were compared without spin–orbit coupling, which is strong on Os, and can change which is lowest.", "r²SCAN can choose the wrong magnetic order, or give one to a crystal that really has none."], "caution": "The crystal's structure or ground state is in some doubt; see the notes after the results.", "structure": {"cell": {"a": 9.339, "b": 7.857, "c": 6.731, "beta": 133.71}, "sites": [["Cs", "2a", 0, 0, 0], ["Cs", "2b", 0, 0.7409, 0.5], ["Rb", "2a", 0, 0.499, 0], ["Os", "2b", 0, 0.2522, 0.5], ["O", "4c", 0.1783, 0.2961, 0.4808], ["O", "4c", 0.2017, 0.2302, 0.8844]], "relaxed_in": "r²SCAN", "starting_structure": "a calculated one from the Alexandria database"}, "values": {"sites": {"Os": {"isomer_shift_mm_per_s": -2.94, "quadrupole_coupling_mm_per_s": 33.63, "Vzz_1e21_V_per_m2": 47.2, "asymmetry": 0.99, "contact_hyperfine_field_T": null}}}, "ground_state": {"method": "r²SCAN", "program": "dft", "energy_above_hull_meV_per_atom": 6, "magnetic_order": "ferromagnetic", "kind_of_order_is_decided_in_this_method": false}, "notes_on_the_results": {"notes": ["At Os the asymmetry is so near 1 that the quadrupole coupling and Vzz have no sign.", "At Os the calculation gives a contact hyperfine field of −10.7 T, counted as positive along the crystal's net spin moment.", "By Löwdin's projections in the DFT code, Os's d orbitals hold 5.83 electrons, and dxy + dx²−y² − (dxz + dyz)/2 − dz² is −0.92, with z along the axis of Vzz. These counts move charge from anions to cations, so they compare only between sites with like neighbours, and to about 0.03 electron. A positive imbalance makes Vzz more positive, but uneven p orbitals, which aren't counted, often outweigh it.", "The remaining notes are on the crystal's structure and ground state.", "The crystal's relaxation began in space group I-4 with 8 atoms in the primitive cell, and didn't keep that symmetry.", "The magnetic order is undecided, since the lowest states are too close to rank with confidence.", "Without a U, the gap in r²SCAN of a compound with moments on an open d shell can be several times too narrow."]}, "run_times": {"this_property": ["r²SCAN single point with electric field gradients (8 atoms, 200 k-points, spin-polarised): 48 s on 4 vCPUs (Intel Xeon).", "r²SCAN single point (8 atoms, 200 k-points, spin-polarised): 60 s on 4 vCPUs (Intel Xeon).", "Together these used 7.2 vCPU-minutes."]}}